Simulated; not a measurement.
{"formula": "La2Pd6As3", "space_group": "P-62m", "property": "orbital make-up of the electronic states", "method": {"name": "r²SCAN, with Löwdin's projections of the states", "program": "our DFT code", "known_error": "In our tests on 61 crystals, our DFT code and VASP agreed within 0.05 eV on a centre and 1 point on a share nine times in ten, but another choice of orbitals often changes a share by 10 to 60% of itself, and typically moves a centre by 0.1 eV, or by 0.3 for an early metal's d and 0.7 for a metal's p."}, "notes": ["Our DFT code projects the states on free atoms' orbitals, made orthogonal by Löwdin's method, and our own script averages over energy, so counts and shares are approximate.", "A shell's centre is the mean energy of the middle 80% of its filled states, over all its element's atoms, and its marks are the means around their 10% and 90% points. Its count includes its share of the bonds, so a formally empty shell has one too.", "Energies are from the Fermi level, and states are counted down to −12 eV, or −17 for La 5d, As 4s and As 4p. A shell may have gaps between its marks, so its centre is a mean and needn't be a level. Weight in a distant band can pull a mark far out, and the centre too.", "Densities of states are of both spins, and are converged to about 5%, except beside narrow peaks and in dips. Those at the Fermi level are averaged over about 0.1 eV, so beside a steep edge they take in its tail.", "The rest of the states lies in shells that aren't named, such as most elements' outer s, or in no orbital, as between the atoms. Most metals' empty p shells aren't projected on, so their neighbours' counts and shares take in part of that weight.", "The d shell of La is wide enough to take in part of the neighbours' states, so its weight in the filled states and at the Fermi level can be too high.", "The f shell of La is empty in the free atom, so its count is mixed in from other states, and its weight in the filled states and at the Fermi level depends much on the projection."], "values": {"filled_shells": {"La 5d": {"electrons_per_atom": 2.0, "centre_eV": -3.05, "lower_mark_eV": null, "upper_mark_eV": -0.6}, "La 4f": {"electrons_per_atom": 0.2, "centre_eV": -2.3, "lower_mark_eV": -4.9, "upper_mark_eV": -0.5}, "Pd 4d": {"electrons_per_atom": 9.2, "centre_eV": -3.26, "lower_mark_eV": -5.1, "upper_mark_eV": -1.6}, "As 4s": {"electrons_per_atom": 1.5, "centre_eV": -11.99, "lower_mark_eV": -12.3, "upper_mark_eV": -6.9}, "As 4p": {"electrons_per_atom": 3.6, "centre_eV": -4.16, "lower_mark_eV": -5.8, "upper_mark_eV": -1.0}}, "states_at_the_fermi_level_per_eV_per_atom": 0.33, "mean_states_per_eV_per_atom_in_ranges_from_the_fermi_level": {"−1.5 to 0 eV": 0.49, "−0.3 to 0 eV": 0.3, "0 to 0.3 eV": 0.52, "0 to 1.5 eV": 0.51}, "shares_at_the_fermi_level_percent": {"Pd 4d": 38, "As 4p": 25, "La 5d": 19, "La 4f": 3, "As 4s": 2, "the rest": 13}, "states_at_the_fermi_level_per_eV_per_atom_of_its_element": {"La 5d": 0.34, "La 4f": 0.05, "Pd 4d": 0.23, "As 4s": 0.025, "As 4p": 0.31}}, "structure": {"cell": {"a": 7.497, "c": 4.369}, "sites": [["La", "2c", "1/3", "2/3", 0], ["Pd", "3f", 0.2083, 0, 0], ["Pd", "3g", 0.699, 0, 0.5], ["As", "3g", 0.3656, 0, 0.5]], "relaxed_in": "r²SCAN", "starting_structure": "a calculated one from the Open Quantum Materials Database"}, "ground_state": {"method": "r²SCAN", "program": "our DFT code", "energy_above_hull_meV_per_atom": 10, "magnetic_order": "none"}, "notes_on_the_results": {"notes": ["Part of La 5d lies far down, among the s bands, which pull its lower mark down to −8.0 eV, so that isn't given as a value.", "Within 1.5 eV of the Fermi level the density of states, per eV and atom and averaged over about 0.1 eV, is highest (0.86) at the lower end of that range. Within 1.5 eV of the Fermi level it is lowest (0.28) at −0.60 eV."]}, "run_times": {"this_property": ["Our DFT code, r²SCAN single point with density of states (11 atoms, 288 k-points, 1,500-point k-mesh for the density of states): 44 s on 16 vCPUs (AMD EPYC)."]}}